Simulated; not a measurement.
{"formula": "Sr3BO5", "space_group": "I4/mcm", "property": "orbital make-up of the electronic states", "method": {"name": "r²SCAN, with Löwdin's projections of the states", "program": "our DFT code", "known_error": "In our tests on 61 crystals, our DFT code and VASP agreed within 0.05 eV on a centre and 1 point on a share nine times in ten, but another choice of orbitals often changes a share by 10 to 60% of itself, and typically moves a centre by 0.1 eV, or by 0.3 for an early metal's d and 0.7 for a metal's p."}, "notes": ["Our DFT code projects the states on free atoms' orbitals, made orthogonal by Löwdin's method, and our own script averages over energy, so counts and shares are approximate.", "A shell's centre is the mean energy of the middle 80% of its filled states, over all its element's atoms, and its marks are the means around their 10% and 90% points. Its count includes its share of the bonds, so a formally empty shell has one too.", "What a shell has below the lowest energy that is counted, as in the 2s bands of N, O and F, is left out, so its count can be short.", "Energies are from the Fermi level, and states are counted down to −12 eV. A shell may have gaps between its marks, so its centre is a mean and needn't be a level. Weight in a distant band can pull a mark far out, and the centre too.", "Densities of states are of both spins, and are converged to about 5%, except beside narrow peaks and in dips. Those at the Fermi level are averaged over about 0.1 eV, so beside a steep edge they take in its tail.", "The rest of the states lies in shells that aren't named, such as most elements' outer s, or in no orbital, as between the atoms. Most metals' empty p shells aren't projected on, so their neighbours' counts and shares take in part of that weight.", "The empty d shell of Sr is projected on for the shares, and not for the counts.", "The d shell of Sr is wide enough to take in part of the neighbours' states, so its weight at the Fermi level can be too high.", "The remaining notes are on the crystal's structure and ground state.", "r²SCAN can give a metal moments that are too large, or that the real one lacks, and can choose the wrong order."], "caution": "The crystal's structure or ground state is in some doubt; see the notes after the results.", "values": {"filled_shells": {"B 2p": {"electrons_per_atom": 0.9, "centre_eV": -4.45, "lower_mark_eV": -4.8, "upper_mark_eV": -4.2}, "O 2p": {"electrons_per_atom": 5.1, "centre_eV": -1.99, "lower_mark_eV": -4.9, "upper_mark_eV": -0.5}}, "states_at_the_fermi_level_per_eV_per_atom": 0.44, "mean_states_per_eV_per_atom_in_ranges_from_the_fermi_level": {"−1.5 to 0 eV": 0.93, "−0.3 to 0 eV": 0.53, "0 to 0.3 eV": 0.32, "0 to 1.5 eV": 0.074}, "shares_at_the_fermi_level_percent": {"O 2p": 94, "Sr 4d": 4, "the rest": 3}, "states_at_the_fermi_level_per_eV_per_atom_of_its_element": {"Sr 4d": 0.047, "B 2p": 0.002, "O 2p": 0.74}}, "structure": {"cell": {"a": 6.781, "c": 10.299}, "sites": [["Sr", "4a", 0, 0, 0.25], ["Sr", "8h", 0.1806, 0.6806, 0], ["B", "4b", 0, 0.5, 0.25], ["O", "4c", 0, 0, 0], ["O", "16l", 0.1223, 0.6223, 0.3378]], "relaxed_in": "r²SCAN", "starting_structure": "a calculated one from the Alexandria database"}, "ground_state": {"method": "r²SCAN", "program": "our DFT code", "energy_above_hull_meV_per_atom": 97, "magnetic_order": "ferromagnetic", "kind_of_order_is_decided_in_this_method": false}, "notes_on_the_results": {"notes": ["Within 1.5 eV of the Fermi level the density of states, per eV and atom and averaged over about 0.1 eV, is highest (1.25) at −1.25 eV. It stays above half of that from −1.93 to −0.28 eV, which reaches beyond those 1.5 eV. Within 1.5 eV of the Fermi level it is lowest (0.000) at the upper end of that range.", "The remaining notes are on the crystal's structure and ground state.", "The magnetic order is undecided, since the lowest states are too close to rank with confidence.", "The crystal's carriers and moments are those of holes in its anions' p bands. A functional without exact exchange spreads such holes too far, and so can a hybrid on the same symmetric structure. A real crystal would probably trap them, on single anions or in bonds between two, and not be a magnetic metal."]}, "run_times": {"this_property": ["Our DFT code, r²SCAN single point with density of states, 2 runs (18 atoms, 7×7×7 k-mesh, 13×13×13 k-mesh for the density of states, spin-polarised): 43 to 47 s each on 16 vCPUs (AMD EPYC).", "Of these, the runs added for the analysis of the shells (methods run: r²SCAN) used 11 vCPU-minutes.", "Of these, the runs added for the analysis of the Fermi level (methods run: r²SCAN) used 13 vCPU-minutes.", "A calculation may also rest on runs that weren't added for it."]}}